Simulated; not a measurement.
{"material": "amorphous SiO₂/largely crystalline HfO₂ with an oxide layer of 75% La and 25% B", "family": "dipole layers between amorphous silica and largely crystalline hafnia", "design": {"dopant": "B", "codopant": "La", "share": 75}, "added_cations_1e14_per_cm2": {"B": 1.81, "La": 5.44}, "method": "Learned potentials made this structure. NEP89 quenched the two films, and PET-MAD relaxed them, and then, with every mass set to 25 u, melted the middle of the stack at 5000 K, held it at 3200 K for 4.5 ps, cooled it to 1400 K in 9 ps and then to 100 K, and relaxed it. r²SCAN at 500 eV (PAW, Γ point, dipole correction) then relaxed it for up to 12 steps, towards 0.12 eV/Å. Atoms tagged 0 stayed where the potentials put them, and those tagged 2 moved as one body. The undoped stacks' and crystalline oxides' values were calculated beforehand in the DFT code, with the same PAW files. A threshold shift is the vacuum step of a blank, which is the same stack with a layer of HfO₂, less this stack's.", "check_against_measurements": "This method missed its check: for six elements, differences between mean shifts were 0.32 V off, where 0.25 was allowed and predicting no change gives 0.44. That supports a large change's direction, and not its size. The other quantities are unchecked.", "limits": "There is no silicon channel, gate metal or fixed charge, and the layer was put at the interface by hand. The potentials have no explicit long-range electrostatics. PET-MAD's energies favour large dipoles more than r²SCAN's do, so it probably exaggerates differences between layers. The slab's free faces can set its gap. The melt's height is fixed by an assumed volume for each oxide, which the added thickness mostly repeats.", "note": "This is one small glass. Its step scatters from glass to glass by 0.6 to 1.2 V, depending on the layer, so only the mean of many is a prediction. A state's shares are as the DFT code divides it among the atoms, and another division would give other shares.", "zero_of_the_shifts": "The blank only adds HfO₂ to HfO₂, which should shift nothing, yet its vacuum step lies 0.26 ± 0.05 V from that of the stack with no layer, for an unknown cause. So the zero of these shifts is unsure by about that much, and those from the blank were mostly more negative than the measured ones.", "threshold_shift_of_all_cells_V": {"mean": -0.609, "standard_error": 0.068, "cells": 127, "mean_from_the_stack_with_no_layer": -0.345}, "r2SCAN": {"vacuum_step_hafnia_less_silica_eV": -0.403, "slab_gap_eV": 4.412, "highest_filled_state_shares": {"Si": 0.0, "O": 0.95, "Hf": 0.04, "La": 0.0, "B": 0.0}, "lowest_empty_state_shares": {"Si": 0.02, "O": 0.42, "Hf": 0.34, "La": 0.22, "B": 0.0}, "threshold_shift_V": -1.213, "largest_force_left_eV_per_angstrom": 0.115, "dopants": {"B": {"effective_coordination_number": 2.94, "oxygen_bond_angstrom": 1.366, "share_of_its_oxygens_on_Si": 0.33, "share_of_its_oxygens_on_Hf": 0.5}, "La": {"effective_coordination_number": 5.61, "oxygen_bond_angstrom": 2.428, "share_of_its_oxygens_on_Si": 0.5, "share_of_its_oxygens_on_Hf": 0.5}}, "Si_O_Si_bridges": 42, "oxygens_on_one_Si": 12, "O_O_bonds": 0}, "structure_from_the_learned_potentials": {"cell_angstrom": [10.5, 10.5, 29.0], "elements": "Si O Si O O O O O O Si O O O O Si Si O Si O Si O O O O Si O Si Si O O Si O O Si Si Si O O O Si O Si O O O Si Si Si Si O O O O O O O O O O O Si Si O O Si O O Si O O O O Hf O O O O O O O O O O O Hf Hf Hf O Hf O O O O O Hf Hf O O Hf O Hf O O O Hf O O O O Hf Hf O O Hf O O O O Hf Hf O O Hf Hf O O Hf O O Hf O O O Hf Hf O O O Hf O Hf O Hf O O O O La La O La B O O O La B O O La O O O La", "tags": "11101010110010101110000110000110000010011010110111100110111000100001110011112122211211121222111221212222121122212221211121121112211112211221222211111111111111111111", "positions_angstrom": [[5.142, 9.435, 11.296], [10.17, 1.073, 10.119], [2.575, 8.089, 12.46], [9.895, 1.526, 6.069], [5.608, 5.707, 12.062], [2.95, 8.216, 5.347], [4.066, 8.669, 12.361], [3.954, 6.67, 8.772], [2.835, 10.366, 14.922], [9.71, 0.619, 13.738], [7.539, 0.433, 5.301], [5.524, 9.154, 5.272], [1.555, 9.027, 13.334], [8.316, 4.594, 7.713], [8.851, 0.615, 10.956], [4.426, 3.384, 8.595], [3.438, 2.119, 12.489], [6.998, 5.296, 8.514], [2.046, 1.988, 10.374], [0.412, 2.685, 6.612], [1.203, 8.597, 7.258], [1.874, 0.763, 8.237], [1.94, 2.366, 6.196], [6.383, 6.798, 8.092], [1.74, 5.704, 14.309], [10.326, 4.081, 6.047], [7.068, 9.426, 5.742], [8.041, 10.284, 8.342], [0.317, 2.795, 8.241], [5.39, 8.54, 9.939], [7.967, 2.731, 12.88], [9.375, 7.399, 7.293], [2.1, 6.208, 6.842], [9.219, 7.242, 5.675], [4.06, 9.236, 6.002], [2.875, 1.327, 7.047], [9.409, 2.221, 13.581], [3.12, 4.274, 8.267], [8.546, 5.795, 5.35], [7.185, 5.551, 11.704], [6.365, 9.439, 12.298], [1.636, 7.568, 6.069], [0.806, 0.628, 14.089], [5.764, 4.244, 8.242], [7.397, 5.409, 10.084], [3.55, 1.672, 10.974], [8.265, 1.59, 6.178], [5.093, 7.787, 8.537], [0.841, 7.054, 10.456], [4.43, 2.895, 10.175], [7.902, 10.242, 9.949], [0.289, 7.352, 5.142], [3.415, 0.221, 6.003], [0.097, 6.584, 11.762], [2.705, 6.664, 13.229], [9.588, 9.929, 8.006], [7.79, 6.816, 12.513], [4.31, 0.262, 10.759], [7.692, 4.194, 16.221], [7.849, 1.303, 7.756], [10.303, 8.498, 8.056], [2.657, 5.803, 8.316], [1.517, 5.919, 9.479], [7.112, 9.356, 7.374], [8.732, 4.411, 6.169], [4.313, 8.902, 7.553], [8.168, 8.371, 5.141], [0.927, 1.646, 9.248], [2.11, 7.983, 10.933], [10.411, 8.049, 9.583], [4.19, 2.051, 7.692], [7.878, 3.098, 5.676], [8.554, 9.366, 16.869], [4.25, 6.404, 20.121], [1.716, 4.299, 13.519], [4.789, 4.137, 17.19], [0.766, 4.24, 23.858], [4.475, 7.959, 15.914], [4.267, 4.241, 23.858], [0.767, 9.49, 23.859], [9.519, 1.831, 21.849], [2.364, 5.71, 18.115], [9.41, 10.33, 12.315], [7.767, 9.489, 23.858], [9.476, 6.898, 19.596], [4.157, 6.152, 16.776], [6.028, 7.277, 19.743], [4.268, 9.489, 23.858], [0.998, 9.68, 18.278], [6.018, 9.806, 22.039], [6.016, 1.833, 21.849], [9.518, 9.806, 22.038], [5.98, 6.403, 17.943], [7.905, 7.729, 15.592], [2.34, 7.034, 19.621], [2.516, 8.339, 23.429], [4.264, 7.049, 23.796], [2.754, 5.548, 15.545], [9.518, 3.09, 23.431], [5.717, 2.31, 18.417], [4.268, 5.674, 22.328], [7.769, 4.24, 23.859], [7.77, 7.048, 23.799], [4.269, 1.799, 23.805], [0.661, 4.41, 18.24], [2.517, 4.558, 22.04], [4.266, 0.656, 20.195], [4.404, 3.957, 14.095], [9.518, 4.554, 22.036], [6.018, 3.089, 23.432], [9.518, 8.338, 23.43], [0.833, 0.447, 20.144], [0.767, 7.048, 23.803], [4.269, 0.427, 22.333], [2.512, 7.085, 21.845], [5.63, 9.105, 19.24], [0.768, 1.799, 23.804], [0.02, 8.91, 16.762], [7.613, 6.112, 16.827], [5.765, 3.498, 15.392], [2.519, 1.837, 21.85], [9.678, 0.463, 18.015], [9.694, 1.688, 19.692], [2.517, 3.091, 23.433], [7.713, 6.133, 20.237], [2.75, 8.506, 18.313], [2.582, 1.693, 19.691], [6.019, 4.557, 22.04], [6.018, 7.082, 21.847], [6.169, 0.56, 19.317], [0.744, 3.337, 16.572], [0.677, 5.741, 20.124], [9.216, 3.159, 18.498], [7.769, 0.424, 22.331], [0.767, 5.676, 22.329], [0.513, 8.246, 19.622], [7.921, 0.683, 20.206], [7.768, 1.798, 23.801], [0.769, 0.426, 22.332], [2.379, 0.674, 17.92], [7.77, 5.673, 22.329], [9.521, 7.082, 21.847], [6.017, 8.339, 23.428], [2.519, 9.81, 22.041], [7.912, 4.247, 12.375], [6.959, 2.478, 14.084], [7.929, 1.812, 11.524], [4.288, 10.067, 16.807], [9.088, 2.402, 16.381], [8.216, 7.955, 18.32], [3.624, 4.504, 12.099], [4.708, 3.213, 18.222], [4.64, 1.849, 15.807], [9.556, 5.731, 17.906], [8.92, 10.457, 14.967], [5.82, 7.56, 13.876], [1.79, 10.131, 14.166], [6.913, 0.003, 17.412], [5.853, 5.752, 15.477], [9.596, 7.752, 13.495], [0.939, 2.965, 19.628], [3.578, 3.224, 18.969], [0.358, 6.391, 14.665], [2.622, 2.5, 14.922]]}, "structure_after_r2SCAN": {"cell_angstrom": [10.5, 10.5, 29.0], "elements": "Si O Si O O O O O O Si O O O O Si Si O Si O Si O O O O Si O Si Si O O Si O O Si Si Si O O O Si O Si O O O Si Si Si Si O O O O O O O O O O O Si Si O O Si O O Si O O O O Hf O O O O O O O O O O O Hf Hf Hf O Hf O O O O O Hf Hf O O Hf O Hf O O O Hf O O O O Hf Hf O O Hf O O O O Hf Hf O O Hf Hf O O Hf O O Hf O O O Hf Hf O O O Hf O Hf O Hf O O O O La La O La B O O O La B O O La O O O La", "tags": "11101010110010101110000110000110000010011010110111100110111000100001110011112122211211121222111221212222121122212221211121121112211112211221222211111111111111111111", "positions_angstrom": [[5.191, 9.54, 11.178], [10.193, 1.07, 10.076], [2.666, 8.18, 12.33], [9.895, 1.526, 6.069], [5.746, 5.852, 11.994], [2.95, 8.216, 5.347], [4.162, 8.727, 12.226], [3.954, 6.67, 8.772], [3.042, 10.518, 14.764], [9.912, 0.798, 13.583], [7.539, 0.433, 5.301], [5.524, 9.154, 5.272], [1.705, 9.142, 13.243], [8.316, 4.594, 7.713], [8.866, 0.655, 10.915], [4.426, 3.384, 8.595], [3.518, 2.15, 12.461], [6.997, 5.314, 8.479], [2.064, 2.036, 10.357], [0.412, 2.685, 6.612], [1.203, 8.597, 7.258], [1.874, 0.763, 8.237], [1.94, 2.366, 6.196], [6.36, 6.791, 8.008], [1.915, 5.79, 14.211], [10.326, 4.081, 6.047], [7.068, 9.426, 5.742], [8.041, 10.284, 8.342], [0.317, 2.795, 8.241], [5.458, 8.572, 9.872], [8.152, 2.866, 12.75], [9.375, 7.399, 7.293], [2.1, 6.208, 6.842], [9.219, 7.242, 5.675], [4.06, 9.236, 6.002], [2.875, 1.327, 7.047], [9.658, 2.39, 13.31], [3.12, 4.274, 8.267], [8.546, 5.795, 5.35], [7.318, 5.698, 11.628], [6.409, 9.67, 12.17], [1.636, 7.568, 6.069], [1.001, 0.772, 13.927], [5.764, 4.244, 8.242], [7.464, 5.519, 10.008], [3.565, 1.711, 10.951], [8.265, 1.59, 6.178], [5.1, 7.781, 8.511], [0.892, 7.103, 10.435], [4.459, 2.924, 10.162], [7.911, 10.259, 9.942], [0.289, 7.352, 5.142], [3.415, 0.221, 6.003], [0.238, 6.606, 11.768], [2.773, 6.744, 13.058], [9.588, 9.929, 8.006], [7.962, 6.976, 12.381], [4.294, 0.307, 10.624], [7.942, 4.454, 16.024], [7.849, 1.303, 7.756], [10.303, 8.498, 8.056], [2.657, 5.803, 8.316], [1.533, 5.94, 9.475], [7.112, 9.356, 7.374], [8.732, 4.411, 6.169], [4.313, 8.902, 7.553], [8.168, 8.371, 5.141], [0.946, 1.663, 9.245], [2.14, 8.107, 10.817], [10.391, 8.039, 9.578], [4.19, 2.051, 7.692], [7.878, 3.098, 5.676], [8.797, 9.702, 16.697], [4.549, 6.802, 19.805], [1.899, 4.372, 13.446], [5.051, 4.418, 17.014], [1.07, 4.606, 23.564], [4.731, 8.188, 15.71], [4.571, 4.606, 23.564], [1.071, 9.855, 23.565], [9.823, 2.196, 21.555], [2.632, 6.06, 17.864], [9.493, 10.405, 12.26], [8.071, 9.854, 23.564], [9.756, 7.292, 19.355], [4.406, 6.393, 16.582], [6.356, 7.655, 19.453], [4.572, 9.854, 23.564], [1.276, 10.05, 18.019], [6.322, 10.172, 21.745], [6.32, 2.199, 21.555], [9.822, 10.171, 21.744], [6.262, 6.692, 17.706], [8.16, 8.0, 15.427], [2.626, 7.398, 19.353], [2.82, 8.704, 23.135], [4.568, 7.414, 23.502], [3.046, 5.72, 15.346], [9.822, 3.455, 23.137], [6.112, 2.72, 18.273], [4.572, 6.039, 22.034], [8.073, 4.605, 23.565], [8.074, 7.413, 23.505], [4.573, 2.165, 23.512], [0.881, 4.776, 17.988], [2.821, 4.924, 21.746], [4.547, 0.99, 19.898], [4.642, 4.032, 13.952], [9.822, 4.919, 21.742], [6.322, 3.454, 23.138], [9.822, 8.704, 23.136], [1.135, 0.815, 19.858], [1.072, 7.413, 23.509], [4.573, 0.792, 22.039], [2.816, 7.45, 21.551], [5.872, 9.458, 18.911], [1.072, 2.164, 23.51], [0.256, 9.219, 16.552], [7.879, 6.355, 16.623], [6.014, 3.694, 15.265], [2.823, 2.202, 21.556], [9.958, 0.829, 17.747], [9.994, 2.058, 19.422], [2.822, 3.456, 23.139], [8.014, 6.453, 19.962], [3.013, 8.882, 18.052], [2.892, 2.072, 19.41], [6.323, 4.922, 21.746], [6.322, 7.447, 21.553], [6.475, 0.926, 19.088], [1.016, 3.665, 16.344], [0.955, 6.108, 19.838], [9.514, 3.542, 18.246], [8.073, 0.789, 22.037], [1.071, 6.041, 22.035], [0.806, 8.626, 19.368], [8.24, 1.016, 19.93], [8.072, 2.163, 23.507], [1.073, 0.792, 22.038], [2.651, 1.072, 17.622], [8.074, 6.038, 22.035], [9.825, 7.447, 21.553], [6.322, 8.704, 23.135], [2.823, 10.176, 21.747], [8.055, 4.381, 12.258], [7.257, 2.614, 14.042], [7.98, 1.9, 11.439], [4.588, 10.287, 16.666], [9.375, 2.707, 16.118], [8.418, 8.36, 18.2], [3.779, 4.59, 12.024], [5.067, 3.579, 18.114], [4.919, 2.053, 15.749], [9.789, 6.122, 17.65], [9.108, 10.763, 14.853], [6.012, 7.77, 13.722], [1.984, 10.276, 14.031], [7.202, 0.394, 17.191], [6.088, 5.955, 15.254], [9.803, 7.846, 13.466], [1.246, 3.326, 19.334], [3.987, 3.625, 18.932], [0.536, 6.445, 14.645], [2.86, 2.603, 14.88]]}, "run_times": ["melt and quench of 2 cells with the learned potential PET-MAD, 64 runs (164 atoms): 2,073 to 5,187 s each on 4 vCPUs (AMD EPYC, Intel Xeon).", "r²SCAN relaxation, 127 runs (164 atoms): 141 to 1,256 s each on 16 vCPUs (AMD EPYC, Intel Xeon).", "HSE06 single point, 4 runs (164 atoms): 614 to 1,033 s each on 16 vCPUs (Intel Xeon)."]}